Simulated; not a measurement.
{"formula": "Mg4CdS5", "space_group": "P3m1", "property": "elastic stiffness", "method": {"name": "r²SCAN, from the stresses under strains of about 1% with the atoms relaxed, at 0 K", "program": "dft", "known_error": "In our tests of r²SCAN on semiconductors and insulators without moments, the bulk modulus was typically 6% from the measured one (167 crystals), and the shear modulus 4%, mostly too high (57)."}, "notes": ["The constants are the independent ones, in Voigt's notation, with x along a and y in the plane of a and b.", "The first three moduli are a polycrystal's, as Hill's means of Reuss's and Voigt's bounds, and they give the sound speeds and the Debye temperature. The hydrostatic bulk modulus is a single crystal's, in the limit of zero pressure. The minimum conductivity is Cahill's estimate of what vibrations alone would carry in the same solid fully disordered, at high temperature, and isn't the crystal's.", "An elastically stable crystal can still have unstable vibrations.", "The remaining notes are on the crystal's structure and ground state.", "The gap in r²SCAN is typically 20 to 30% too narrow, by our tests."], "structure": {"cell": {"a": 4.055, "c": 32.621}, "sites": [["Mg", "1a", 0, 0, 0], ["Mg", "1a", 0, 0, 0.1967], ["Mg", "1a", 0, 0, 0.3936], ["Mg", "1a", 0, 0, 0.5905], ["Mg", "1a", 0, 0, 0.7954], ["Mg", "1b", "1/3", "2/3", 0.0983], ["Mg", "1b", "1/3", "2/3", 0.2952], ["Mg", "1b", "1/3", "2/3", 0.4921], ["Cd", "1b", "1/3", "2/3", 0.6916], ["Cd", "1b", "1/3", "2/3", 0.8963], ["S", "1a", 0, 0, 0.1215], ["S", "1a", 0, 0, 0.3184], ["S", "1a", 0, 0, 0.5153], ["S", "1a", 0, 0, 0.72], ["S", "1a", 0, 0, 0.9246], ["S", "1b", "1/3", "2/3", 0.023], ["S", "1b", "1/3", "2/3", 0.2199], ["S", "1b", "1/3", "2/3", 0.4168], ["S", "1b", "1/3", "2/3", 0.6134], ["S", "1b", "1/3", "2/3", 0.8181]], "relaxed_in": "r²SCAN", "starting_structure": "a calculated one from the Alexandria database"}, "values": {"bulk_modulus_GPa": 59.7, "shear_modulus_GPa": 19.9, "young_modulus_GPa": 53.7, "poisson_ratio": 0.35, "elastically_stable": true, "elastic_constants_GPa": {"C11": 88.4, "C12": 49.8, "C13": 42.8, "C33": 89.5, "C44": 18.5, "C14": -0.1}, "density_g_per_cm3": 2.65, "hydrostatic_bulk_modulus_GPa": 59.7, "bulk_modulus_bounds_GPa": [59.7, 59.7], "shear_modulus_bounds_GPa": [19.8, 20.0], "universal_anisotropy_index": 0.05, "bulk_over_shear_modulus": 3.0, "young_moduli_along_x_y_z_GPa": [55.3, 55.3, 63.0], "linear_compressibilities_along_x_y_z_per_TPa": [5.36, 5.36, 6.04], "longitudinal_sound_speed_km_per_s": 5.71, "transverse_sound_speed_km_per_s": 2.74, "mean_sound_speed_km_per_s": 3.08, "debye_temperature_K": 322, "minimum_lattice_thermal_conductivity_W_per_m_K": 0.77}, "ground_state": {"method": "r²SCAN", "program": "dft", "energy_above_hull_meV_per_atom": 21, "magnetic_order": "none"}, "run_times": {"this_property": ["r²SCAN relaxation in a fixed cell for the elastic constants, 5 runs (20 atoms, 49 k-points): from 14 s (1 step) to 30 s (5 steps) on 16 vCPUs, summing to 2.2 min."]}}